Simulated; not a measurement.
{"material": "amorphous SiO₂/largely crystalline HfO₂ with an oxide layer of 50% B and 50% Ca, at 10.9×10¹⁴ cations/cm²", "family": "thinner and thicker dipole layers between amorphous silica and largely crystalline hafnia", "design": {"dopant": "B", "codopant": "Ca", "share": 50, "cations": 12}, "added_cations_1e14_per_cm2": {"B": 5.44, "Ca": 5.44}, "method": "Learned potentials made this structure. NEP89 quenched the two films, and PET-MAD relaxed them, and then, with every mass set to 25 u, melted the middle of the stack at 5000 K, held it at 3200 K for 4.5 ps, cooled it to 1400 K in 9 ps and then to 100 K, and relaxed it. r²SCAN at 500 eV (PAW, Γ point, dipole correction) then relaxed it for up to 12 steps, towards 0.12 eV/Å. Atoms tagged 0 stayed where the potentials put them, and those tagged 2 moved as one body. The undoped stacks' and crystalline oxides' values were calculated beforehand in the DFT code, with the same PAW files. A threshold shift is the vacuum step of a blank, which is the same stack with a layer of HfO₂, less this stack's. The blank's layer has as many cations as this one. What HSE06 adds to the blank is taken from a blank with eight. No cell was tested for whether bonds still join the silica to the hafnia.", "check_against_measurements": "At this dose the method failed its check. With La, Al and Y, mean shifts from the blank were 0.37 V off, where predicting no shift gives 0.29, though the three came out in the measured order. From the stack with no layer, which wasn't the check's zero, they were 0.20 V off. The measured values were interpolated or scaled from other doses, and the other elements and quantities are unchecked at this one. No measured shift was compared for B. No measured shift was compared for Ca.", "limits": "There is no silicon channel, gate metal or fixed charge, and the layer was put at the interface by hand. The potentials have no explicit long-range electrostatics. PET-MAD's energies favour large dipoles more than r²SCAN's do, so it probably exaggerates differences between layers. The slab's free faces can set its gap. The melt's height is fixed by an assumed volume for each oxide, which the added thickness mostly repeats.", "note": "This is one small glass. Its step scatters from glass to glass by 0.6 to 1.2 V, depending on the layer, so only the mean of many is a prediction. A state's shares are as the DFT code divides it among the atoms, and another division would give other shares.", "zero_of_the_shifts": "The blank only adds HfO₂ to HfO₂, which should shift nothing, yet its vacuum step lies 0.41 ± 0.05 V from that of the stack with no layer, for an unknown cause. So the zero of these shifts is unsure by about that much, and those from the blank were mostly more negative than the measured ones.", "threshold_shift_of_all_cells_V": {"mean": -0.853, "standard_error": 0.074, "cells": 128, "mean_from_the_stack_with_no_layer": -0.443}, "r2SCAN": {"vacuum_step_hafnia_less_silica_eV": -1.51, "slab_gap_eV": 3.767, "highest_filled_state_shares": {"O": 0.94, "Si": 0.04, "Hf": 0.0, "Ca": 0.01, "B": 0.0}, "lowest_empty_state_shares": {"O": 0.39, "Si": 0.0, "Hf": 0.61, "Ca": 0.0, "B": 0.0}, "threshold_shift_V": 0.499, "largest_force_left_eV_per_angstrom": 0.08, "dopants": {"B": {"effective_coordination_number": 2.9, "oxygen_bond_angstrom": 1.37, "share_of_its_oxygens_on_Si": 0.29, "share_of_its_oxygens_on_Hf": 0.53}, "Ca": {"effective_coordination_number": 4.37, "oxygen_bond_angstrom": 2.327, "share_of_its_oxygens_on_Si": 0.52, "share_of_its_oxygens_on_Hf": 0.35}}, "Si_O_Si_bridges": 43, "oxygens_on_one_Si": 11, "O_O_bonds": 0}, "structure_from_the_learned_potentials": {"cell_angstrom": [10.5, 10.5, 30.0], "elements": "O O Si O O O O O O Si Si O Si Si Si O O O Si O O O Si O O O Si Si O O Si O O O Si O Si O O Si O O O O O Si O Si O Si Si O O Si Si Si O O O O O Si O O O O Si Si O O O O Hf O O Hf Hf O O Hf O O O Hf O O O O O O O O O Hf O O O Hf Hf O O Hf O Hf O O Hf O Hf O Hf O O O Hf O Hf Hf O O O O O Hf Hf O Hf Hf Hf Hf O O O O O O Hf O O O O Hf O O O Ca O B O O O O O Ca B O O B O Ca O Ca B Ca O Ca O B B O O", "tags": "011110111000001011111011111000010110111000100010011000110110111011010101211221211111222112112222112221111222212121111222221121121111112211222222111111111111111111111111111", "positions_angstrom": [[4.499, 5.243, 8.263], [2.207, 2.684, 9.653], [4.971, 3.113, 11.977], [7.553, 4.936, 13.888], [4.222, 9.954, 15.286], [5.368, 9.921, 8.093], [7.231, 2.965, 19.07], [0.991, 9.018, 11.367], [9.249, 7.98, 10.23], [0.792, 3.009, 8.914], [7.914, 2.068, 6.639], [8.447, 5.785, 8.772], [2.76, 0.124, 5.899], [0.438, 2.083, 6.129], [8.021, 6.932, 9.856], [2.792, 8.955, 5.485], [1.71, 6.081, 13.165], [6.777, 7.853, 9.278], [0.44, 6.754, 13.94], [7.74, 6.054, 11.168], [10.025, 7.572, 12.863], [0.823, 3.657, 5.744], [5.472, 8.328, 10.202], [6.075, 0.792, 10.109], [7.877, 0.24, 12.143], [10.264, 10.432, 13.225], [2.124, 2.489, 11.234], [3.788, 9.513, 8.286], [1.086, 4.467, 8.195], [6.609, 2.054, 5.634], [2.963, 7.455, 6.316], [4.993, 6.792, 10.62], [4.731, 3.863, 6.009], [6.307, 2.221, 12.044], [4.405, 5.408, 9.93], [4.02, 1.155, 5.48], [1.711, 5.398, 11.636], [0.824, 7.89, 15.074], [6.132, 9.07, 11.472], [8.201, 5.135, 7.315], [9.337, 1.757, 5.886], [6.716, 5.608, 6.746], [1.268, 1.172, 11.547], [8.079, 3.522, 7.343], [2.84, 0.066, 7.518], [6.01, 0.874, 8.508], [3.649, 2.214, 11.693], [5.057, 2.26, 6.166], [9.622, 5.495, 6.545], [1.148, 10.31, 12.367], [6.299, 0.398, 11.723], [3.342, 8.028, 7.793], [1.396, 0.926, 5.438], [5.08, 5.308, 6.734], [3.898, 0.309, 13.894], [8.267, 5.994, 14.85], [7.493, 1.018, 7.83], [1.499, 3.824, 11.961], [4.613, 3.825, 13.42], [1.676, 6.366, 6.333], [2.922, 5.444, 10.573], [8.917, 0.964, 13.176], [10.044, 3.085, 9.877], [4.261, 6.503, 5.935], [4.038, 9.113, 9.874], [9.929, 5.736, 14.7], [0.707, 5.04, 6.682], [10.449, 7.757, 11.282], [0.707, 1.94, 7.711], [0.582, 6.302, 10.892], [5.08, 1.998, 7.779], [5.117, 0.201, 12.89], [9.08, 4.713, 23.023], [5.609, 10.275, 20.604], [9.058, 7.562, 20.714], [3.829, 2.126, 24.128], [7.329, 2.127, 24.13], [9.143, 2.298, 20.639], [5.578, 6.076, 24.503], [1.939, 8.936, 19.053], [2.094, 10.192, 20.86], [5.43, 7.537, 20.53], [9.073, 5.004, 20.892], [9.148, 9.05, 19.198], [0.325, 8.85, 22.747], [9.081, 3.271, 24.552], [3.828, 8.849, 22.744], [2.101, 4.981, 20.943], [8.392, 0.852, 14.698], [3.833, 6.127, 22.544], [5.438, 2.288, 20.679], [8.444, 9.498, 17.16], [7.323, 8.848, 22.745], [9.073, 9.962, 23.03], [7.327, 6.129, 22.544], [9.074, 0.827, 24.502], [1.992, 7.514, 20.624], [0.246, 6.402, 20.414], [5.576, 9.965, 23.033], [7.333, 3.599, 22.736], [2.078, 3.268, 24.546], [0.326, 1.061, 20.475], [3.733, 2.492, 18.755], [5.369, 3.738, 19.206], [0.216, 7.755, 18.818], [0.329, 6.13, 22.543], [5.581, 4.715, 23.021], [5.577, 0.83, 24.509], [0.325, 7.372, 24.133], [9.118, 10.23, 20.938], [3.827, 7.373, 24.133], [3.612, 10.286, 18.755], [9.073, 8.517, 24.557], [5.612, 5.02, 20.742], [9.15, 3.75, 19.202], [3.63, 7.686, 18.731], [7.294, 6.603, 20.44], [0.327, 2.126, 24.126], [2.076, 6.073, 24.499], [3.831, 3.597, 22.734], [2.077, 0.827, 24.5], [0.325, 0.878, 22.543], [3.741, 1.814, 14.546], [7.28, 1.332, 20.471], [7.323, 7.373, 24.134], [7.944, 5.519, 18.736], [2.063, 3.735, 19.382], [2.076, 9.96, 23.028], [5.325, 8.931, 18.811], [3.732, 6.451, 20.41], [7.245, 8.166, 19.046], [6.152, 10.396, 17.586], [0.427, 4.95, 18.974], [3.173, 7.803, 15.399], [3.834, 0.878, 22.545], [2.076, 8.516, 24.555], [3.806, 1.026, 20.387], [5.979, 5.015, 17.581], [7.324, 0.879, 22.546], [0.329, 3.598, 22.732], [5.574, 8.52, 24.562], [2.08, 4.712, 23.021], [9.077, 6.075, 24.501], [5.579, 3.273, 24.547], [0.35, 10.285, 18.95], [3.165, 1.202, 16.816], [3.623, 5.028, 18.874], [4.067, 3.232, 14.575], [1.848, 9.105, 16.886], [3.856, 3.882, 15.704], [0.452, 2.451, 18.816], [2.08, 2.244, 20.729], [5.188, 4.215, 10.758], [8.676, 3.106, 14.996], [7.281, 5.394, 17.524], [5.1, 8.15, 16.701], [9.251, 2.494, 12.882], [4.244, 8.662, 15.827], [8.034, 0.425, 18.843], [9.122, 9.251, 15.1], [7.793, 7.486, 14.554], [6.509, 6.806, 12.752], [7.49, 10.32, 17.707], [8.426, 3.711, 11.204], [2.475, 10.216, 13.332], [4.079, 5.926, 16.736], [8.021, 5.532, 16.402], [1.929, 8.305, 15.826], [0.175, 2.44, 17.366], [1.111, 2.018, 16.559], [9.458, 3.051, 17.175]]}, "structure_after_r2SCAN": {"cell_angstrom": [10.5, 10.5, 30.0], "elements": "O O Si O O O O O O Si Si O Si Si Si O O O Si O O O Si O O O Si Si O O Si O O O Si O Si O O Si O O O O O Si O Si O Si Si O O Si Si Si O O O O O Si O O O O Si Si O O O O Hf O O Hf Hf O O Hf O O O Hf O O O O O O O O O Hf O O O Hf Hf O O Hf O Hf O O Hf O Hf O Hf O O O Hf O Hf Hf O O O O O Hf Hf O Hf Hf Hf Hf O O O O O O Hf O O O O Hf O O O Ca O B O O O O O Ca B O O B O Ca O Ca B Ca O Ca O B B O O", "tags": "011110111000001011111011111000010110111000100010011000110110111011010101211221211111222112112222112221111222212121111222221121121111112211222222111111111111111111111111111", "positions_angstrom": [[4.499, 5.243, 8.263], [2.234, 2.698, 9.603], [5.029, 3.104, 11.934], [7.519, 4.87, 13.765], [4.228, 9.928, 15.198], [5.368, 9.921, 8.093], [7.161, 2.913, 18.903], [1.047, 8.976, 11.272], [9.305, 7.976, 10.143], [0.792, 3.009, 8.914], [7.914, 2.068, 6.639], [8.447, 5.785, 8.772], [2.76, 0.124, 5.899], [0.438, 2.083, 6.129], [8.041, 6.961, 9.827], [2.792, 8.955, 5.485], [1.719, 6.044, 13.122], [6.798, 7.876, 9.239], [0.426, 6.71, 13.856], [7.772, 6.112, 11.156], [10.055, 7.565, 12.779], [0.823, 3.657, 5.744], [5.495, 8.347, 10.163], [6.055, 0.811, 10.099], [7.945, 0.233, 12.029], [10.326, 10.412, 13.13], [2.188, 2.468, 11.176], [3.788, 9.513, 8.286], [1.086, 4.467, 8.195], [6.609, 2.054, 5.634], [2.963, 7.455, 6.316], [5.02, 6.806, 10.581], [4.731, 3.863, 6.009], [6.365, 2.219, 12.028], [4.44, 5.41, 9.919], [4.02, 1.155, 5.48], [1.734, 5.357, 11.6], [0.794, 7.816, 15.016], [6.161, 9.078, 11.432], [8.201, 5.135, 7.315], [9.337, 1.757, 5.886], [6.716, 5.608, 6.746], [1.351, 1.133, 11.455], [8.079, 3.522, 7.343], [2.84, 0.066, 7.518], [6.01, 0.874, 8.508], [3.722, 2.202, 11.607], [5.057, 2.26, 6.166], [9.622, 5.495, 6.545], [1.204, 10.27, 12.265], [6.352, 0.396, 11.685], [3.342, 8.028, 7.793], [1.396, 0.926, 5.438], [5.08, 5.308, 6.734], [3.926, 0.279, 13.806], [8.238, 5.937, 14.716], [7.493, 1.018, 7.83], [1.56, 3.782, 11.933], [4.63, 3.798, 13.374], [1.676, 6.366, 6.333], [2.97, 5.434, 10.58], [8.98, 0.938, 13.075], [10.067, 3.085, 9.896], [4.261, 6.503, 5.935], [4.04, 9.12, 9.872], [9.892, 5.684, 14.562], [0.707, 5.04, 6.682], [10.49, 7.727, 11.201], [0.707, 1.94, 7.711], [0.602, 6.25, 10.847], [5.08, 1.998, 7.779], [5.186, 0.203, 12.862], [9.012, 4.678, 22.86], [5.556, 10.244, 20.449], [9.001, 7.532, 20.553], [3.761, 2.091, 23.965], [7.261, 2.092, 23.967], [9.065, 2.269, 20.507], [5.51, 6.04, 24.34], [1.883, 8.9, 18.901], [2.028, 10.165, 20.699], [5.358, 7.507, 20.38], [9.002, 4.975, 20.737], [9.091, 9.008, 19.032], [0.257, 8.815, 22.584], [9.014, 3.236, 24.389], [3.76, 8.814, 22.581], [2.038, 4.946, 20.777], [8.403, 0.791, 14.577], [3.765, 6.092, 22.382], [5.374, 2.26, 20.531], [8.39, 9.451, 17.011], [7.255, 8.813, 22.582], [9.005, 9.927, 22.867], [7.259, 6.094, 22.382], [9.006, 0.792, 24.34], [1.928, 7.484, 20.466], [0.181, 6.368, 20.251], [5.508, 9.93, 22.87], [7.265, 3.564, 22.574], [2.01, 3.234, 24.383], [0.25, 1.02, 20.316], [3.672, 2.45, 18.612], [5.304, 3.701, 19.057], [0.159, 7.712, 18.652], [0.261, 6.095, 22.38], [5.513, 4.68, 22.858], [5.509, 0.795, 24.346], [0.258, 7.337, 23.97], [9.048, 10.197, 20.774], [3.759, 7.338, 23.97], [3.564, 10.251, 18.613], [9.005, 8.482, 24.394], [5.548, 4.989, 20.583], [9.066, 3.708, 19.068], [3.572, 7.642, 18.569], [7.23, 6.576, 20.291], [0.259, 2.091, 23.964], [2.009, 6.038, 24.336], [3.763, 3.562, 22.572], [2.009, 0.792, 24.337], [0.257, 0.843, 22.38], [3.713, 1.781, 14.435], [7.213, 1.293, 20.312], [7.255, 7.338, 23.971], [7.872, 5.489, 18.597], [1.992, 3.693, 19.227], [2.009, 9.926, 22.865], [5.273, 8.895, 18.662], [3.666, 6.415, 20.25], [7.184, 8.125, 18.897], [6.108, 10.36, 17.444], [0.348, 4.904, 18.835], [3.149, 7.794, 15.274], [3.767, 0.843, 22.383], [2.009, 8.481, 24.393], [3.74, 0.997, 20.233], [5.925, 4.97, 17.426], [7.256, 0.844, 22.383], [0.261, 3.564, 22.57], [5.506, 8.485, 24.399], [2.013, 4.678, 22.858], [9.009, 6.04, 24.338], [5.512, 3.238, 24.385], [0.291, 10.247, 18.794], [3.115, 1.196, 16.685], [3.561, 4.985, 18.72], [4.046, 3.192, 14.497], [1.823, 9.108, 16.748], [3.812, 3.819, 15.635], [0.359, 2.41, 18.686], [2.012, 2.214, 20.576], [5.257, 4.24, 10.75], [8.554, 3.03, 14.904], [7.222, 5.361, 17.381], [5.09, 8.088, 16.56], [9.302, 2.477, 12.835], [4.232, 8.631, 15.706], [8.001, 0.402, 18.682], [9.084, 9.194, 14.959], [7.761, 7.426, 14.416], [6.424, 6.75, 12.678], [7.447, 10.29, 17.554], [8.477, 3.78, 11.219], [2.53, 10.153, 13.224], [4.029, 5.886, 16.604], [7.978, 5.494, 16.268], [1.907, 8.281, 15.708], [0.115, 2.434, 17.233], [1.092, 2.068, 16.444], [9.392, 3.024, 17.033]]}, "run_times": ["melt and quench of 2 cells with the learned potential PET-MAD, 64 runs (171 atoms): 2,069 to 6,524 s each on 4 vCPUs (AMD EPYC, Intel Xeon).", "r²SCAN relaxation, 128 runs (171 atoms): 123 to 849 s each on 16 vCPUs (AMD EPYC, Intel Xeon).", "HSE06 single point, 4 runs (171 atoms): 473 to 707 s each on 16 vCPUs (AMD EPYC)."]}